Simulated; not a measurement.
{"formula": "Ca2GeTe3", "space_group": "Immm", "property": "effective masses", "method": {"name": "r²SCAN+rVV10 without spin–orbit coupling or phonons, as the bare bands' conductivity masses, averaged over each edge's carriers at 300 K", "program": "The DFT code and BoltzTraP2 26.3.1", "known_error": "In our tests against HSE06 with spin–orbit coupling, r²SCAN's mean masses were 8% off for the electrons of 12 semiconductors and 13% off for the holes of nine, which were mostly too light."}, "notes": ["A carrier's mass is the harmonic mean over directions.", "The distance to the next band is the least at one k-point, among the states within 0.1 eV of the edge.", "Spin–orbit coupling on its heavy atoms can change the masses markedly.", "Coordinates of k are in the reciprocal axes of the conventional cell.", "The remaining notes are on the crystal's structure and ground state.", "The gap in r²SCAN+rVV10 is typically 20 to 30% too narrow, by our tests."], "values": {"electron_mass_mₑ": 0.14, "electron_masses_by_direction_mₑ": {"along b": 0.047, "along a": 1.7, "along c": 23}, "electron_density_of_states_mass_mₑ": 1.1, "effective_density_of_conduction_states_at_300_K_per_cm3": 3e+19, "conduction_bottom_at": "zone-boundary point k = (0.5, 0.5, 0)", "distance_to_the_next_conduction_band_eV": 1.53, "hole_mass_mₑ": 0.2, "hole_masses_by_direction_mₑ": {"along b": 0.069, "along a": 1.9, "along c": 5.3}, "hole_density_of_states_mass_mₑ": 2.1, "effective_density_of_valence_states_at_300_K_per_cm3": 7.7e+19, "valence_top_at": "zone-boundary point k = (0.5, 0.5, 0.5)", "distance_to_the_next_valence_band_eV": 0.25}, "structure": {"cell": {"a": 4.404, "b": 6.221, "c": 13.285}, "sites": [["Ca", "4i", 0, 0, 0.3322], ["Ge", "2a", 0, 0, 0], ["Te", "2d", 0.5, 0, 0.5], ["Te", "4j", 0.5, 0, 0.1579]], "relaxed_in": "r²SCAN+rVV10", "starting_structure": "a calculated one from the Alexandria database"}, "ground_state": {"method": "r²SCAN+rVV10", "program": "dft", "energy_above_hull_meV_per_atom": 71, "magnetic_order": "none"}, "notes_on_the_results": {"notes": ["The valence band comes within 0.02 eV of its top at the zone-boundary point k = (0.5, 0.5, 0) too."]}, "run_times": {"this_property": ["r²SCAN+rVV10 single point with band energies (6 atoms, 48 k-points, bands at 65 k-points): 10 s on 4 vCPUs (AMD EPYC).", "r²SCAN+rVV10 single point with band energies, 5 runs (6 atoms, 48 k-points): from 10 s (bands at 262 k-points) to 18 s (bands at 320 k-points) on 16 vCPUs (AMD EPYC), summing to 69 s.", "BoltzTraP2, band interpolation and Boltzmann transport (6 atoms, 4 bands, 832 irreducible k-points): 32 s on 4 vCPUs (AMD EPYC).", "Together these used 21 vCPU-minutes."]}}